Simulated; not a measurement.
{"formula": "Y3GaO6", "space_group": "Cmc2_1", "property": "core-level binding energy in X-ray photoemission", "of": {"line": "Y 3d5/2"}, "method": {"name": "HSE06 without the valence electrons' spin–orbit coupling, with a core electron taken out of one atom in a supercell of 40 atoms, and the valence electrons relaxed (ΔSCF)", "program": "dft", "known_error": "In our tests without moments, this calculation in HSE06 put 15 measured lines of elements past Ti too low by 0.4 to 2.8 eV, so only differences between one element's crystals should be set against measurements."}, "notes": ["The hole leaves the supercell charged. The DFT code adds 0.67 eV for its periodic images, with the electrons' permittivity of 3.8 to 3.9 that it gives in r²SCAN.", "Counted from the valence band's top, an energy tells as much of that top as of the atom's charge, and a spectrum that is counted from the Fermi level would lie higher.", "The sites of Y are numbered as the structure lists them, and a value without a site is the mean over its atoms.", "The energies are the calculation's own, with no measured line to set their scale. In the supercell, the DFT code's search for a lower state of the electrons was off. Satellites, vibrations and surfaces are left out.", "The remaining notes are on the crystal's structure and ground state.", "The gap in r²SCAN is typically 20 to 30% too narrow, by our tests."], "values": {"binding_energy_from_the_valence_band_top_eV": 153.16, "binding_energy_from_the_valence_band_top_by_site_eV": {"Y1": 153.04, "Y2": 153.22}, "counted_from": "the valence band's top"}, "structure": {"cell": {"a": 8.845, "b": 11.095, "c": 5.403}, "sites": [["Y", "4a", 0, 0.1023, 0], ["Y", "8b", 0.1933, 0.3946, 0.0467], ["Ga", "4a", 0, 0.3068, 0.5786], ["O", "4a", 0, 0.2849, 0.2421], ["O", "4a", 0, 0.4601, 0.7219], ["O", "8b", 0.1575, 0.2361, 0.7565], ["O", "8b", 0.1604, 0.0167, 0.2742]], "relaxed_in": "r²SCAN", "starting_structure": "a calculated one from the Materials Project"}, "ground_state": {"method": "r²SCAN", "program": "dft", "energy_above_hull_meV_per_atom": 1, "magnetic_order": "none"}, "notes_on_the_results": {"notes": ["The same calculation in plain r²SCAN gives a mean of 155.20 eV. Part of that difference is the core's own, and alike in all of the element's crystals."]}, "run_times": {"this_property": ["HSE06 single point (20 atoms, 16 k-points): 55 s on 16 vCPUs (Intel Xeon).", "r²SCAN DFPT permittivity and Born charges with their ground state (20 atoms, 48 k-points, 96-point k-mesh for the field's response in a reduced basis): 68 s on 16 vCPUs (AMD EPYC).", "pydefect, image-charge correction: 2 s on 4 vCPUs (AMD EPYC).", "HSE06 ΔSCF core-level binding energy from a ground state and a spin-polarised core-hole run, 2 runs (40 atoms, 2×2×2 k-mesh): 4.7 to 7.8 min each on 16 vCPUs (AMD EPYC).", "r²SCAN single point (20 atoms, 16 k-points): 10 s on 4 vCPUs (Intel Xeon).", "r²SCAN ΔSCF core-level binding energy from a ground state and a spin-polarised core-hole run, 2 runs (40 atoms, 2×2×2 k-mesh): 17 to 18 s each on 16 vCPUs (AMD EPYC).", "Together these used 4.0 vCPU-hours."]}}